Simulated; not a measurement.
{"formula": "MgCd3O4", "space_group": "P-43m", "property": "point defect", "of": {"defect": "interstitial Cd"}, "method": {"name": "DD-RSH-CAM supercell at one k-point, with the atoms held where r²SCAN left them after a search in PBEsol, and corrected for its size", "program": "VASP 6.6.1, with our DFT code for the band gap and the permittivities, and pydefect 0.10.1 for the correction"}, "notes": ["Charges from +2 to 0 were calculated, in a supercell of 64 atoms whose images lie 9.9 Å apart. There, at one mean-value k-point, away from Γ, VASP relaxed six defect structures with PBEsol, and then, with r²SCAN, the best at each charge that the defect held. A relaxation stops, often at its first step in the second functional, once it is predicted to gain under 4 meV more in the first or 8 meV in the second, and that gain is counted. One that runs out of steps may have up to 50 meV left. The size correction (after Kumagai and Oba) uses a static permittivity of 9.4.", "Only its likeliest places were calculated, so a lower one may have been missed.", "The remaining notes are on the crystal's structure and ground state.", "The gap of an oxide of Zn, Cd, In or tetravalent Sn in r²SCAN is often half the real one."], "caution": "Some of these results are doubtful; see the notes after them.", "values": {"stable_charges": null, "transition_levels": null}, "structure": {"cell": {"a": 4.938}, "sites": [["Mg", "1a", 0, 0, 0], ["Cd", "3c", 0, 0.5, 0.5], ["O", "4e", 0.2315, 0.2315, 0.2315]], "relaxed_in": "r²SCAN", "starting_structure": "a calculated one from the Alexandria database"}, "ground_state": {"method": "r²SCAN", "program": "our DFT code", "energy_above_hull_meV_per_atom": 110, "magnetic_order": "none"}, "notes_on_the_results": {"notes": ["VASP then ran DD-RSH-CAM on two of the defect's structures and on the perfect cell, with the atoms held. Those are the states that were stable in r²SCAN or might become so, and the hybrid hasn't tested any other charge. The valence-band top is the perfect cell's highest level, moved by r²SCAN's step from its k-point to the true top, and the gap of 2.8 eV is DD-RSH-CAM's by our DFT code. DD-RSH-CAM's share of exact exchange falls from 100% at short range to 21% at long range, which is the inverse of the crystal's electronic permittivity, and is half way between at 0.4 Å.", "Its levels in DD-RSH-CAM aren't settled, since at a charge of +1 a carrier has a wide orbital, which in so small a cell gains up to 0.4 eV too much by exchange with itself.", "Counting from the valence-band top, the study from r²SCAN's energies, in HSE06's gap of 1.8 eV, has (+2/+1) shallow, about 0.12 eV from the conduction-band bottom by a hydrogen-like model; (+1/0) shallow, about 0.029 eV from the conduction-band bottom by a hydrogen-like model.", "These further numbers aren't settled. By DD-RSH-CAM's own states, at +2 and +1, (+2/+1) lies 0.30 eV below the conduction-band bottom. The energy of so spread an electron depends on the cell. At its one k-point, the perfect crystal's lowest empty level lies 0.82 eV above the conduction-band bottom, and the electron gains up to 0.37 eV by exchange with itself.", "The remaining notes are on the crystal's structure and ground state.", "Another structure of this formula, one built by analogy with a form of CaCd₃O₄, in space group Cmmm, lies 49 meV per atom below the crystal."], "on_the_method": {"known_error": "This sort of defect wasn't checked systematically, but donors' levels deeper than 0.1 eV were 0.4 eV from measured ones on average, and anion vacancies' 0.2 eV."}}, "run_times": {"this_property": ["Our DFT code, r²SCAN DFPT permittivity and Born charges with their ground state (8 atoms, 256 k-points, further k-points of its own for the field's response): 63 s on 4 vCPUs (AMD EPYC).", "Our DFT code, RPA@r²SCAN dielectric matrix at one q-point with its ground state (8 atoms, 4 k-points, 1,081 empty bands, 150 eV screening cutoff): 8 s on 16 vCPUs (AMD EPYC).", "Our DFT code, DD-RSH-CAM single point (8 atoms, 128 k-points): 19 s on 16 vCPUs (AMD EPYC).", "Our DFT code, DD-RSH-CAM's screened stand-in single point with band energies (8 atoms, 128 k-points, bands at 1 k-point): 29 s on 16 vCPUs (AMD EPYC).", "Our DFT code, r²SCAN single point (8 atoms, 5×5×5 k-mesh): 4 s on 4 vCPUs (AMD EPYC 9R45).", "Our DFT code, HSE06 single point (8 atoms, 128 k-points): 15 s on 16 vCPUs (AMD EPYC).", "Our DFT code, HSE06 single point with band energies (8 atoms, 128 k-points, bands at 1 k-point): 24 s on 16 vCPUs (AMD EPYC).", "Our DFT code, r²SCAN single point with band energies (8 atoms, 256 k-points, bands at 4 k-points): 8 s on 4 vCPUs (AMD EPYC).", "Our DFT code, r²SCAN DFPT Γ-point phonons, permittivity and Born charges with their ground state (8 atoms, 256 k-points, further k-points of its own for the field's response): 47 s on 16 vCPUs (AMD EPYC).", "pydefect, finite-size charge corrections, 7 runs: 2 to 3 s each on 4 vCPUs, summing to 17 s.", "Its runs, timed or not, include those on the perfect crystal, and the semilocal search for the defect's structures."]}}